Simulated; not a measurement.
{"formula": "MgHgCd2Se4", "space_group": "I-42m", "property": "point defect", "of": {"defect": "Al on Mg's site"}, "method": {"name": "r²SCAN+rVV10 supercell at one k-point, searched from several starting structures in PBEsol, corrected for its size, and set against HSE06's band edges", "program": "VASP 6.6.1, with our DFT code for the band edges and the permittivity, and pydefect 0.10.1 for the correction", "known_error": "Twenty donors' levels were 0.15 eV from measured ones on average, but the seven deeper than 0.1 eV were 0.4 off and the worst 1.4; formation energies were 0.5 eV off for Schottky and Frenkel pairs, nearly all in halides, and a like calculation of neutral oxygen vacancies was 0.8 eV off."}, "notes": ["Charges from +1 to −1 were calculated, in a supercell of 48 atoms whose images lie 11.3 Å apart. There, at one k-point, VASP relaxed seven defect structures with PBEsol, and then, with r²SCAN+rVV10, the best at each charge that the defect held. A relaxation stops, often at its first step in the second functional, once it is predicted to gain under 4 meV more in the first or 8 meV in the second, and that gain is counted. One that runs out of steps may have up to 50 meV left. The size correction (after Kumagai and Oba) uses a static permittivity of 10.7 to 11.7 by axis.", "A DX centre isn't ruled out, since the search has missed that deep state of charge −1 in other such donors. Only the nearest neighbours are listed, so longer bonds may be left out.", "The remaining notes are on the crystal's structure and ground state.", "Without spin–orbit coupling, a narrow gap in r²SCAN+rVV10 of a compound of Sb, Te, Hg or Tl can be too wide as well as too narrow.", "With spin–orbit coupling a gap in r²SCAN+rVV10 is usually too narrow, so it needn't be nearer the real one than the gap without."], "values": {"host_band_gap_eV": 1.61, "stable_charges": [1, 0], "transition_levels": [{"charges": "+1/0", "above_valence_band_eV": 1.59, "below_conduction_band_eV": 0.01, "kind": "shallow donor"}], "formation_energy_with_fermi_level_at_valence_band_top_eV": {"+1": -1.15, "0": 0.44}, "formation_energy_with_fermi_level_in_mid_gap_eV": -0.35, "growth_for_these_energies": {"favours_the_defect": "most", "chemical_potentials_from_elements_at_0_K_eV": {"Al": -1.85, "Mg": -2.44}, "in_equilibrium_with": ["the phases into which the crystal would decompose, in its place", "elemental Hg", "solid CdSe from the Materials Project", "solid HgSe from the Materials Project", "solid CdAl₂Se₄ from the Materials Project"]}}, "structure": {"cell": {"a": 6.058, "c": 12.169}, "sites": [["Mg", "2a", 0, 0, 0], ["Hg", "2b", 0, 0, 0.5], ["Cd", "4d", 0, 0.5, 0.25], ["Se", "8i", 0.2423, 0.2423, 0.1232]], "relaxed_in": "r²SCAN+rVV10", "starting_structure": "a calculated one from the Alexandria database"}, "ground_state": {"method": "r²SCAN+rVV10", "program": "our DFT code", "energy_above_hull_meV_per_atom": 18, "magnetic_order": "none"}, "notes_on_the_results": {"notes": ["Aligned by the mean electrostatic potential, HSE06's valence-band top lies 0.28 eV below r²SCAN+rVV10's, and its conduction-band bottom 0.22 eV above r²SCAN+rVV10's, whose gap is 1.10 eV with the supercell's settings. These values leave out spin–orbit coupling, which narrows the ground state's gap by 0.10 eV. Unless it is said below, a deep level stays put while those edges move, so its depth changes by that edge's shift.", "The level (+1/0) is shallow: no deeper state of its electron was found by a search that began in PBEsol, and a hydrogen-like model with a calculated band mass of 0.13 free-electron masses binds it by roughly 0.014 eV.", "At a charge of +1, it has 4 Se at 2.41 Å, where Mg had 4 Se at 2.56 Å.", "These energies put the crystal 18 meV per atom above its competing phases, which is within the functional's error, so the chemical potentials are those at which those phases coexist.", "With the Fermi level less than 1.15 eV above the valence-band top its energy is below zero, so it would form until it had pushed the Fermi level back."]}, "run_times": {"this_property": ["Our DFT code, r²SCAN single point, 2 runs (8 atoms): 10 s (75 k-points) and 16 s (200 k-points) on 4 vCPUs (Intel Xeon).", "Our DFT code, r²SCAN single point with band energies, 3 runs (8 atoms, 75 k-points): from 11 s (bands at 3 k-points) to 28 s (bands at 49 k-points) on 4 vCPUs (Intel Xeon), summing to 54 s.", "Our DFT code, HSE06 single point (8 atoms, 75 k-points): 32 s on 16 vCPUs (Intel Xeon).", "Our DFT code, r²SCAN DFPT Γ-point phonons, permittivity and Born charges with their ground state (8 atoms, 5×5×5 k-mesh, 10×10×10 k-mesh for the field's response in a reduced basis): 21 min on 16 vCPUs (Intel Xeon).", "pydefect, finite-size charge corrections, 6 runs: 2 s each on 4 vCPUs (AMD EPYC), summing to 12 s.", "Its runs, timed or not, include those on the perfect crystal, and any on an element, but not those behind its hull of competing phases."]}}